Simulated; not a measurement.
{"formula": "C8H13NO5S", "space_group": "Cmc2_1", "property": "effective masses", "method": {"name": "r²SCAN+rVV10 without spin–orbit coupling or phonons, as the bare bands' conductivity masses, averaged over each edge's carriers at 300 K", "program": "The DFT code and BoltzTraP2 26.3.1"}, "notes": ["A carrier's mass is the harmonic mean over directions.", "The distance to the next band is the least at one k-point, among the states within 0.1 eV of the edge.", "A density-of-states mass gives the effective density of states at 300 K, and can lie under the conductivity mass where a band isn't parabolic.", "Values are capped at 50 mₑ. A heavier mass is only rough, and the interpolation's noise can make it far too light.", "Coordinates of k are in the reciprocal axes of the conventional cell.", "The remaining notes are on the crystal's structure and ground state.", "In a crystal of molecules, the gap in r²SCAN+rVV10 was typically 35 to 45% narrower than by G₀W₀ in our tests."], "structure": {"cell": {"a": 19.293, "b": 8.072, "c": 6.377}, "sites": [["C", "8b", 0.0619, 0.2104, 0], ["C", "8b", 0.0704, 0.332, 0.1818], ["C", "8b", 0.1251, 0.2193, 0.8611], ["C", "8b", 0.2435, 0.1541, 0.8396], ["H", "4a", 0, 0.1813, 0.7452], ["H", "8b", 0.0606, 0.0842, 0.0651], ["H", "8b", 0.0705, 0.4613, 0.1312], ["H", "8b", 0.1165, 0.3048, 0.2744], ["H", "8b", 0.218, 0.4065, 0.4375], ["H", "8b", 0.2371, 0.0906, 0.69], ["H", "8b", 0.2412, 0.2178, 0.3113], ["O", "4a", 0, 0.1285, 0.4265], ["O", "8b", 0.1283, 0.2818, 0.6889], ["O", "8b", 0.1797, 0.1479, 0.9559], ["N", "4a", 0, 0.2496, 0.8799], ["S", "4a", 0, 0.3088, 0.368]], "relaxed_in": "r²SCAN+rVV10", "starting_structure": "a measured one from the Crystallography Open Database"}, "values": {"electron_mass_mₑ": 5.7, "electron_masses_by_direction_mₑ": {"along a": 4.8, "along c": 5.3, "along b": 7.7}, "electron_density_of_states_mass_mₑ": 4.8, "effective_density_of_conduction_states_at_300_K_per_cm3": 2.6e+20, "conduction_bottom_at": "zone-boundary point k = (1, 0, 0)", "distance_to_the_next_conduction_band_eV": 0.03, "hole_mass_mₑ": 3.2, "hole_masses_by_direction_mₑ": {"along c": 1.8, "along b": 2.6, "along a": "over 50"}, "hole_density_of_states_mass_mₑ": 4.4, "effective_density_of_valence_states_at_300_K_per_cm3": 2.3e+20, "valence_top_at": "zone-boundary point k = (0.5, 0.5, 0)", "distance_to_the_next_valence_band_eV": 0.26}, "ground_state": {"method": "r²SCAN+rVV10", "program": "dft", "energy_above_hull_meV_per_atom": 234, "magnetic_order": "none"}, "notes_on_the_results": {"notes": ["Holes, whose edge lies at the zone-boundary point k = (0.5, 0.5, 0): 1.77 mₑ along c, 2.62 along b and 12000 along a, with a harmonic mean of 3.16. Their density-of-states mass, with all bands and valleys, is 4.42 mₑ. At the edge's own wavevector, the next band lies 0.47 eV lower. Among the states within 0.1 eV of the edge, that vertical distance falls to about 0.26 eV.", "The remaining notes are on the crystal's structure and ground state.", "Its volume ends 7% smaller than in the measured structure from which it began. The calculation leaves out thermal and zero-point expansion."], "on_the_method": {"known_error": "We have no test on crystals of molecules or on bands as narrow as its electrons' and holes', whose masses depend strongly on the functional, and whose real carriers often hop as small polarons."}}, "run_times": {"this_property": ["r²SCAN+rVV10 single point with band energies, 6 runs (56 atoms, 24 k-points): from 7 s (bands at 1 k-point) to 68 s (bands at 320 k-points) on 16 vCPUs, summing to 3.3 min.", "BoltzTraP2, band interpolation and Boltzmann transport (56 atoms, 6 bands, 181 irreducible k-points): 4 s on 4 vCPUs (Intel Xeon).", "Together these used 53 vCPU-minutes."]}}